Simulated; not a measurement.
{"formula": "GaAlSb2", "space_group": "I-42d", "property": "thermal expansion", "method": {"name": "the quasi-harmonic approximation to first order (Grüneisen's relation), by finite displacements in r²SCAN+rVV10", "program": "The DFT code for the forces and stresses, with our own scripts for the phonons and their sums", "known_error": "In our test of r²SCAN on 31 insulators without moments, mostly simple and all bonded in three dimensions, the mean coefficient near 300 K was typically 9% from the measured one, and nine in ten were within 20%, while the seven whose axes were compared, all uniaxial, were typically 1 × 10⁻⁶/K off along an axis and 4 at worst, which a crystal that expands more may exceed."}, "notes": ["The phonons are frozen waves at 3 special wavevectors, in supercells of up to 32 atoms, with the crystal pulled and pushed by up to 0.8%.", "The modes and the stiffness are kept as at 0 K, so above 300 K a real crystal's coefficient usually rises further than these do.", "The full quasi-harmonic approximation, which lets the crystal soften as it swells and here, as a simplification, takes each frequency as a straight line in the strain, tends to overshoot in insulators.", "The listed modes are at the volume of 0 K, and their Grüneisen parameters are for pressure from all sides. A single mode's is less sure than a group's, above all at a low frequency.", "Left out are defects, melting and other changes of phase, and any anharmonicity beyond the modes' shift with strain.", "A mean coefficient is over the directions, and at one temperature unless a range is named. The bulk moduli are Reuss's bound. Those at 0 and 300 K are the static lattice's at those temperatures' volumes, so they have only the softening that comes from swelling. The modes are grouped by frequency, and their Grüneisen parameters are weighted by heat capacity. Those, the thermal pressures and any compliances are at the volume of 0 K with zero-point motion, and the mean coefficient is the thermal pressure over three times the modulus there.", "Wavevectors q are in the reciprocal axes of the conventional cell.", "The values leave out spin–orbit coupling.", "The remaining notes are on the crystal's structure and ground state.", "Without spin–orbit coupling, a narrow gap in r²SCAN+rVV10 of a compound of Sb, Te, Hg or Tl can be too wide as well as too narrow.", "With spin–orbit coupling a gap in r²SCAN+rVV10 is usually too narrow, so it needn't be nearer the real one than the gap without."], "structure": {"cell": {"a": 6.141, "c": 12.228}, "sites": [["Ga", "4a", 0, 0, 0], ["Al", "4b", 0, 0, 0.5], ["Sb", "8d", 0.2476, 0.25, 0.125]], "relaxed_in": "r²SCAN+rVV10", "starting_structure": "a calculated one from the Alexandria database"}, "values": {"mean_linear_expansion_at_300_K_1e-6_per_K": 5.5, "expansion_by_axis_at_300_K_1e-6_per_K": {"a": 5.6, "b": 5.6, "c": 5.2}, "thermal_pressure_by_axis_at_300_K_MPa_per_K": {"a": 0.93, "b": 0.93, "c": 0.91}, "compliances_at_0_K_per_TPa": {"S11 + S12": 11.1, "S13": -5.17, "S33": 16.3}, "mean_linear_expansion_by_temperature_1e-6_per_K": {"100 K": 2.2, "200 K": 4.7, "300 K": 5.5, "400 K": 5.8, "500 K": 5.9, "700 K": 6.1, "1000 K": 6.2, "1300 K": 6.2}, "mean_linear_expansion_from_300_to_1000_K_1e-6_per_K": 6.0, "fully_quasi_harmonic_expansion_at_300_K_1e-6_per_K": 5.6, "mean_gruneisen_parameter_at_300_K": 0.69, "mean_frequency_by_third_of_the_modes_cm-1": {"lowest": 66, "middle": 168, "highest": 285}, "gruneisen_parameter_by_third_of_the_modes": {"lowest": -0.4, "middle": 1.2, "highest": 1.4}, "part_of_mean_expansion_by_third_of_the_modes_1e-6_per_K": {"lowest": -1.1, "middle": 3.3, "highest": 3.3}, "thermal_pressure_at_300_K_MPa_per_K": 0.92, "zero_point_swelling_percent_of_volume": 0.35, "volume_at_300_K_Å3_per_atom": 29.0, "density_at_300_K_g_per_cm3": 4.87, "static_bulk_modulus_GPa": 57, "bulk_modulus_at_0_K_GPa": 56, "bulk_modulus_at_300_K_GPa": 55, "heat_capacity_at_constant_pressure_at_300_K_J_per_K_mol_atoms": 23.3, "specific_heat_at_300_K_J_per_g_K": 0.274, "calculated_wavevectors": [{"at": "q = (1/4, 0, 1/4)", "percent_of_zone": 25.0, "modes_as_cm-1_and_gruneisen_parameter": [[34, 0.0], [41, 0.2], [62, 0.4], [68, -0.2], [73, -0.5], [74, -0.8], [77, -0.5], [87, -0.3], [95, -0.2], [135, 1.2], [141, 1.3], [146, 1.2], [198, 1.45], [202, 1.45], [205, 1.38], [209, 1.58], [213, 1.46], [216, 1.44], [299, 1.47], [301, 1.44], [306, 1.34], [310, 1.3], [313, 1.29], [321, 1.17]]}, {"at": "q = (1/4, 0, 3/4)", "percent_of_zone": 25.0, "modes_as_cm-1_and_gruneisen_parameter": [[48, -0.3], [59, -0.3], [63, -0.8], [66, -1.0], [67, -0.6], [71, -0.8], [76, -0.5], [85, -0.5], [96, 1.1], [125, 1.1], [142, 1.2], [149, 1.2], [202, 1.41], [207, 1.54], [207, 1.52], [210, 1.47], [211, 1.4], [214, 1.45], [299, 1.49], [301, 1.45], [308, 1.3], [311, 1.28], [317, 1.24], [320, 1.19]]}, {"at": "q = (1/2, 1/4, 1/4)", "percent_of_zone": 50.0, "modes_as_cm-1_and_gruneisen_parameter": [[52, -0.9], [55, -0.6], [59, -0.8], [62, -0.3], [68, 0.0], [71, -0.5], [77, -0.1], [90, -0.1], [116, 1.1], [135, 1.0], [138, 1.1], [142, 0.9], [199, 1.47], [204, 1.43], [208, 1.43], [210, 1.47], [212, 1.51], [214, 1.41], [301, 1.43], [306, 1.38], [307, 1.35], [309, 1.35], [310, 1.31], [318, 1.2]]}]}, "ground_state": {"method": "r²SCAN+rVV10", "program": "dft", "energy_above_hull_meV_per_atom": 3, "magnetic_order": "none"}, "notes_on_the_results": {"notes": ["As a check, another set that samples the zone more coarsely (3 special wavevectors, in supercells of up to 32 atoms) gives a mean coefficient of 5.3 × 10⁻⁶/K and a mean Grüneisen parameter of 0.67, both at 300 K. Along an axis the two sets' coefficients differ by up to 0.7 × 10⁻⁶/K. Both sets were chosen by the learned potentials PET-OMAD and PET-MAD, which give 2.5 and 4.8 × 10⁻⁶/K for the mean coefficient at 300 K, on structures that the potentials relaxed and DFT didn't.", "In the coarser set of wavevectors, the Grüneisen parameters of the groups of modes differ by up to 0.06, and their mean frequencies by up to 1%.", "Modes with a negative Grüneisen parameter cancel 18% of what the rest adds to the mean coefficient. In the coarser set that share is 22%.", "In DFT the crystal has no imaginary mode at the wavevectors that were calculated for these numbers, near the volume that zero-point motion gives it. It is stable throughout the zone in the learned potentials PET-OMAD, PET-MAD and PET-OMat, on structures that the potentials relaxed and DFT didn't.", "A separate calculation of its harmonic spectrum, by frozen waves, found no imaginary mode at its own wavevectors."]}, "run_times": {"this_property": ["The learned potential PET-OMAD, relaxation, and quasi-harmonic phonons in supercells (8-atom unit cell): 2.0 min on 4 vCPUs (AMD EPYC).", "The learned potential PET-MAD, relaxation, and quasi-harmonic phonons in supercells (8-atom unit cell): 1.9 min on 4 vCPUs (Intel Xeon).", "The learned potential PET-OMat, relaxation, and quasi-harmonic phonons in supercells (8-atom unit cell): 2.3 min on 4 vCPUs (AMD EPYC).", "r²SCAN+rVV10 single point, 12 runs (8 atoms, 5×5×5 k-mesh): 17 to 23 s each on 4 vCPUs (Intel Xeon), summing to 4.0 min.", "r²SCAN+rVV10 single point, 252 runs (32 atoms): from 15 s (24 k-points) to 1.9 min (30 k-points) on 16 vCPUs, summing to 3.0 h.", "Together these used 49 vCPU-hours."]}}